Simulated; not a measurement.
{"title": "HCl breaking the Si–Si dimer bond of (*Si)₂(*SiCl)SiCl, on Si(100)-(2×1), with one Cl on each dimer atom", "sort": "cleavage of a dimer bond", "process": "chemical etching, by neutral molecules or atoms in a vacuum, with no ions, light or solvent", "equation": "(*Si)₂(*SiCl)SiCl + HCl(g) → (*Si)₂SiCl₂ + *SiHCl", "notation": "A star marks an atom that is bound to the rest of the solid, a dot a dangling bond, and (g) one molecule or atom in the gas.", "surface": "Si(100)-(2×1), with one Cl on each dimer atom.", "molecules": ["HCl, hydrogen chloride"], "series": [{"series": "A molecule breaks one of a surface atom's bonds (the proton's relay: none; the surface: Si(100)-(2×1), with one Cl on each dimer atom; the site: 1; the bond: to *SiCl (a dimer bond); the atom's end groups: Cl; the atom's bonds to the solid: 3)", "what_changes": "the etchant", "here": "HCl"}, {"series": "A molecule breaks one of a surface atom's bonds (the etchant: HCl; the proton's relay: none; the surface: Si(100)-(2×1), with one Cl on each dimer atom; the site: 1; the atom's end groups: Cl; the atom's bonds to the solid: 3; the kind of bond: one to the solid)", "what_changes": "the bond", "here": "to *SiCl (a dimer bond)"}, {"series": "A molecule breaks one of a surface atom's bonds (the etchant: HCl; the proton's relay: none; the surface: Si(100)-(2×1), with one Cl on each dimer atom; the site: 1; the bond: to *SiCl (a dimer bond); the atom's end groups: Cl; the atom's bonds to the solid: 3)", "what_changes": "the reacting element", "here": "Si"}, {"series": "A molecule breaks one of a surface atom's bonds (the etchant: HCl; the proton's relay: none; the surface: Si(100)-(2×1), with one Cl on each dimer atom; the site: 1; the atom's end groups: Cl; the atom's bonds to the solid: 3; the kind of bond: one to the solid)", "what_changes": "the atom's replaced neighbours, and where an atom has unlike bonds the one that breaks", "here": "none, bond to *SiCl (a dimer bond)"}, {"series": "A molecule breaks one of a surface atom's bonds (the etchant: HCl; the proton's relay: none; the surface: Si(100)-(2×1), with one Cl on each dimer atom; the site: 1; the bond: to *SiCl (a dimer bond); the atom's end groups: Cl; the atom's bonds to the solid: 3)", "what_changes": "the O atoms in its back bonds", "here": "0"}, {"series": "A molecule breaks one of a surface atom's bonds (the etchant: HCl; the proton's relay: none; the surface: Si(100)-(2×1), with one Cl on each dimer atom; the site: 1; the bond: to *SiCl (a dimer bond); the atom's end groups: Cl; the atom's bonds to the solid: 3)", "what_changes": "the dopant", "here": "none"}, {"series": "A molecule breaks one of a surface atom's bonds (the etchant: HCl; the proton's relay: none; the surface: Si(100)-(2×1), with one Cl on each dimer atom; the site: 1; the bond: to *SiCl (a dimer bond); the atom's end groups: Cl; the atom's bonds to the solid: 3)", "what_changes": "the strain, in %", "here": "0"}, {"series": "A molecule breaks one of a surface atom's bonds (the etchant: HCl; the proton's relay: none; the atom's end groups: Cl; the atom's bonds to the solid: 3; the kind of bond: one to the solid)", "what_changes": "the surface and its site, and where an atom has unlike bonds the one that breaks", "here": "Si(100)-(2×1), with one Cl on each dimer atom; site 1; (*Si)₂(*SiCl)SiCl; bond to *SiCl (a dimer bond)"}, {"series": "A molecule breaks one of a surface atom's bonds (the etchant: HCl; the proton's relay: none; the surface: Si(100)-(2×1), with one Cl on each dimer atom; the site: 1; the atom's end groups at first: Cl; the kind of bond: one to the solid; the earlier steps' gas: HCl)", "what_changes": "the number of earlier steps on that atom, and where an atom has unlike bonds the one that breaks", "here": "0, (*Si)₂(*SiCl)SiCl, bond to *SiCl (a dimer bond)"}, {"series": "A molecule breaks one of a surface atom's bonds (the etchant: HCl; the proton's relay: none; the surface: Si(100)-(2×1), with one Cl on each dimer atom; the site: 1; the atom's end groups at first: Cl; the kind of bond: one to the solid; the earlier steps' gas: Cl₂)", "what_changes": "the number of earlier steps on that atom, and where an atom has unlike bonds the one that breaks", "here": "0, (*Si)₂(*SiCl)SiCl, bond to *SiCl (a dimer bond)"}, {"series": "A molecule breaks one of a surface atom's bonds (the etchant: HX; the proton's relay: none; the surface: Si(100)-(2×1), with one X on each dimer atom; the site: 1; the bond: to *SiX (a dimer bond); the atom's end groups: X; the atom's bonds to the solid: 3)", "what_changes": "the halogen X", "here": "Cl"}], "method": {"slab": "The slab was cut from the bulk crystal, with 7 atomic layers and an H-capped back. The lowest 2 layers and their H are held. For this record DFT relaxed all but the 32 held atoms of the slab's 80 (Si₅₆H₁₆Cl₈), in a periodic cell of 10.87 by 10.87 Å at 90° (1.18 nm²) that is 27.5 Å high.", "dft": "Plane-wave PAW DFT, with a cutoff of 510 eV (around which the plane waves fade out), a 2×2 mesh of k-points shifted from Γ by 0.5 and 0.5 of a step, Gaussian smearing of 0.01 eV and a dipole correction. Each gas is one molecule in a box, at the same cutoff. Structures were converged on r²SCAN+rVV10's own forces, to 0.03 eV/Å unless a doubt says otherwise, by our optimiser, in which a learned potential only chooses the next point. Each energy is then a single point with a search for lower electronic states, magnetic ones included. The values in HSE06-D3(BJ), rev-vdW-DF2, RPBE and ωB97M-V are such single points on r²SCAN+rVV10's structures, and not those methods' own minima or saddles. RPBE has no dispersion term, so can put a state that dispersion binds, as it does a large adsorbed molecule, far too high.", "search": "Paths were searched with the potential PET-MAD (PET-MAD-S 1.6, learned from r²SCAN without spin), with D3(BJ) added. From 1 choice of reacting atoms it relaxed 98 poses with the bonds half made, tried to climb from 4 of them to saddles, and drove the bonds from 10 other starts, and found 8 paths, repeats included. 5 of the lowest paths were then tried in DFT. The record gives one that runs downhill from the gas if there is one, and otherwise the lowest, preferring those without side reactions. Each saddle has a negative curvature in DFT, and was followed down on both sides. A lower path, or another reaction altogether, may exist. Any barrier between the gas and the path's start wasn't searched for in DFT. Beside those counts, a second search from 28 new starts, with another learned potential, offered DFT two further paths.", "clusters": "A value “on a cluster” is the slab's in ωB97M-V, plus the named method's less ωB97M-V's on H13Cl3Si9, which is cut from each structure around the reacting atoms, with H on its 12 cut bonds. A gas is its own cluster. Those runs are the DFT code's, all-electron and scalar-relativistic, with the functionals in x2c-TZVPPall with added diffuse functions, and with no counterpoise correction. CCSD(T) is on restricted Hartree–Fock orbitals, with a frozen core and frozen natural orbitals, in x2c-TZVPPall, and MP2 adds the step to x2c-QZVPPall with diffuse functions, without extrapolating. Whatever the cluster leaves out, such as most of a molecule's binding by dispersion, stays the hybrid's. As a test of the cut, the change from r²SCAN+rVV10 to ωB97M-V in the barrier differs by 0.05 eV between cluster and slab, or 3% of that value. The lowest product has a cluster of its own, around its reacting atoms and any other changed bonds, which is cut from the surface before the step too. No test of that cut is given.", "zero_point_terms": "They are harmonic, from the vibrations of 10 atoms at and around the reacting bonds, with all the others held.", "warnings": "The optimiser's points go through the program's interface for dynamics, which can warn of a trajectory's energy whenever the search jumps to an unrelated structure. A real change of electronic state at a given structure shows against its single point, and is then listed as a doubt."}, "known_errors": ["Where 17 saddles from the same search were set against experiments, mostly for small molecules on silicon and metals, r²SCAN+rVV10's energy from the gas was off by 0.38 eV on average (70% of their mean size), and too low in 16. Against seven measured activation energies of eliminations from silanes, halodisilanes and germanes in the gas, r²SCAN+rVV10 with zero-point terms was off by 0.18 eV on average (8%), and missed our mark on the changes between like reactions (0.28 eV off, or about 100% of their mean size). On those molecules ωB97M-V (7%) and CCSD(T) (5%) met our marks. The highest step of one atom's removal didn't predict the measured activation energies of eight whole etches of Si and SiO₂, and missed our mark. Three of those, all by halogens or their atoms, had a stage for which no path to a stable product was found, and the other five were off by 0.8 eV on average (about 80%).", "In a random 44 steps with a whole barrier, a harder search from another seed moved that by a mean 0.04 eV (3%), and lowered no highest saddle by over 0.05 eV, but in two it found only a barrier 0.3 or 0.5 eV (5 or 48%) higher. Of eight with a partial or stray path, it lowered one by 1.05 eV (75% of those barriers' mean). Of 11 with no barrier, it gave a saddle in one. ", "Energies are electronic ones, extrapolated to no smearing, with no zero-point, thermal or entropy terms and no spin–orbit coupling. They hold for this slab and coverage, and the slab's size wasn't varied for this case."], "doubts": ["Some of these results are doubtful; see the notes after them."], "reacting_bonds": {"mechanism_searched": "The reacting Si atom gains Cl, and the Si atom from which it parts gains H.", "site_and_mechanism": "directly", "bonds_to_form": ["Si49–Cl81", "Si52–H82"], "bonds_to_break": ["Cl81–H82", "Si49–Si52"]}, "outcome": "One saddle was found on the path.", "values": [{"quantity": "barrier", "definition": "The energy of the saddle less that of the path's start.", "eV": {"r²SCAN+rVV10": 1.67, "CCSD(T) on a cluster": 1.94, "HSE06-D3(BJ)": 1.83, "rev-vdW-DF2": 1.58, "RPBE": 2.27, "ωB97M-V": 1.89}, "agreement": "The slab's 4 methods with dispersion span 0.31 eV, or 19% of r²SCAN+rVV10's value.", "zero_point_term_to_add_eV": {"r²SCAN+rVV10": -0.04}}, {"quantity": "saddle's energy from the gas", "definition": "The energy of the saddle less that of the reactants apart. It's negative where the saddle lies below the gas's level.", "eV": {"r²SCAN+rVV10": 1.51, "CCSD(T) on a cluster": 1.79, "HSE06-D3(BJ)": 1.66, "rev-vdW-DF2": 1.44, "RPBE": 2.32, "ωB97M-V": 1.74}, "agreement": "The slab's 4 methods with dispersion agree on the sign, and span 0.30 eV, or 20% of r²SCAN+rVV10's value. RPBE, without dispersion, has the same sign as r²SCAN+rVV10.", "zero_point_term_to_add_eV": {"r²SCAN+rVV10": -0.02}}, {"quantity": "reverse barrier", "definition": "The energy of the saddle less that of the path's end.", "eV": {"r²SCAN+rVV10": 1.62, "CCSD(T) on a cluster": 1.89, "HSE06-D3(BJ)": 1.76, "rev-vdW-DF2": 1.48, "RPBE": 1.48, "ωB97M-V": 1.94}, "agreement": "The slab's 4 methods with dispersion span 0.46 eV, or 28% of r²SCAN+rVV10's value.", "zero_point_term_to_add_eV": {"r²SCAN+rVV10": -0.09}}, {"quantity": "largest rise", "definition": "Each method's own largest rise from one state to a later one, between the reactants and the products, among the states that it calculated. In r²SCAN+rVV10 it's from the path's start to the saddle.", "eV": {"r²SCAN+rVV10": 1.67, "CCSD(T) on a cluster": 1.94, "HSE06-D3(BJ)": 1.83, "rev-vdW-DF2": 1.58, "RPBE": 2.32, "ωB97M-V": 1.89}, "agreement": "The slab's 4 methods with dispersion span 0.31 eV, or 19% of r²SCAN+rVV10's value.", "zero_point_term_to_add_eV": {"r²SCAN+rVV10": -0.04}}, {"quantity": "adsorption energy", "definition": "The energy of the path's start less that of the reactants apart. It's negative where the gas binds, before it reacts. Only places near the reacting sites were searched.", "eV": {"r²SCAN+rVV10": -0.15, "CCSD(T) on a cluster": -0.15, "HSE06-D3(BJ)": -0.17, "rev-vdW-DF2": -0.14, "RPBE": 0.04, "ωB97M-V": -0.15}, "agreement": "The slab's 4 methods with dispersion agree on the sign, and span 0.03 eV, or 20% of r²SCAN+rVV10's value. RPBE, without dispersion, has the opposite sign to r²SCAN+rVV10.", "zero_point_term_to_add_eV": {"r²SCAN+rVV10": 0.02}}, {"quantity": "reaction energy", "definition": "The energy of the path's end less that of the reactants apart. It's negative where the step releases energy. The product is the minimum in which this path ends, and may not be the lowest.", "eV": {"r²SCAN+rVV10": -0.1, "CCSD(T) on a cluster": -0.1, "HSE06-D3(BJ)": -0.1, "rev-vdW-DF2": -0.04, "RPBE": 0.84, "ωB97M-V": -0.2}, "agreement": "The slab's 4 methods with dispersion agree on the sign, and span 0.16 eV. RPBE, without dispersion, has the opposite sign to r²SCAN+rVV10.", "zero_point_term_to_add_eV": {"r²SCAN+rVV10": 0.07}}, {"quantity": "reaction energy to the lowest product found", "definition": "The same equation's energy, to the lowest product found, which was built from another form of it by exchanging the places of unlike groups on one or two atoms, and relaxed by DFT. No path to that product was calculated. This case's series take this value. Its route or site: directly. In it Si49 is bonded to Cl81, Cl73, Si48 and Si41; Si52 is bonded to H82, Cl76, Si44 and Si43; Cl81 is bonded to Si49; H82 is bonded to Si52.", "eV": {"r²SCAN+rVV10": -0.37, "CCSD(T) on a cluster": -0.43, "HSE06-D3(BJ)": -0.35, "rev-vdW-DF2": -0.28, "RPBE": 0.66, "ωB97M-V": -0.53}, "agreement": "The slab's 4 methods with dispersion agree on the sign, and span 0.25 eV, or 68% of r²SCAN+rVV10's value. RPBE, without dispersion, has the opposite sign to r²SCAN+rVV10."}], "rate_constants": {"about": "log₁₀ of rates in s⁻¹ over one saddle at one site, by harmonic transition-state theory. Each takes its method's energies, and r²SCAN+rVV10's quantum vibrations of the atoms that the zero-point terms cover, with those under 50 cm⁻¹ raised to that. The spread is that of the methods with dispersion. It isn't the whole error, since tunnelling, other paths, anharmonic motion and the other atoms' entropy are left out. None is given where a barrier is too low for the theory, or from a molecule that the method binds by under 3kT. They haven't been checked against measurements, and aren't rates of growth or etching.", "tables": [{"of": "From the gas over the saddle. It's for a free site and an ideal gas at 1 Torr, and holds while adsorbed molecules mostly desorb again. None is given where they would mostly fill the site.", "rates": [{"celsius": 25, "log10_per_second": {"r²SCAN+rVV10": -22.7, "CCSD(T) on a cluster": -27.3, "HSE06-D3(BJ)": -25.1, "rev-vdW-DF2": -21.5, "RPBE": -36.3, "ωB97M-V": -26.4}, "spread_in_decades": 5.8}, {"celsius": 250, "log10_per_second": {"r²SCAN+rVV10": -11.9, "CCSD(T) on a cluster": -14.5, "HSE06-D3(BJ)": -13.2, "rev-vdW-DF2": -11.2, "RPBE": -19.6, "ωB97M-V": -14.0}, "spread_in_decades": 3.3}, {"celsius": 600, "log10_per_second": {"r²SCAN+rVV10": -6.0, "CCSD(T) on a cluster": -7.6, "HSE06-D3(BJ)": -6.8, "rev-vdW-DF2": -5.5, "RPBE": -10.6, "ωB97M-V": -7.2}, "spread_in_decades": 2.1}]}, {"of": "From the path's start over the saddle. The molecule can desorb instead, so this doesn't rank gases by how readily they react.", "rates": [{"celsius": 25, "log10_per_second": {"r²SCAN+rVV10": -16.6, "CCSD(T) on a cluster": -21.1, "HSE06-D3(BJ)": -19.2, "rev-vdW-DF2": -15.1, "RPBE": null, "ωB97M-V": -20.3}, "spread_in_decades": 6.0}, {"celsius": 250, "log10_per_second": {"r²SCAN+rVV10": -5.0, "CCSD(T) on a cluster": null, "HSE06-D3(BJ)": -6.5, "rev-vdW-DF2": null, "RPBE": null, "ωB97M-V": null}}]}, {"of": "Backwards from the path's end over the saddle.", "rates": [{"celsius": 25, "log10_per_second": {"r²SCAN+rVV10": -13.1, "CCSD(T) on a cluster": -17.8, "HSE06-D3(BJ)": -15.5, "rev-vdW-DF2": -10.8, "RPBE": -10.8, "ωB97M-V": -18.6}, "spread_in_decades": 7.8}, {"celsius": 250, "log10_per_second": {"r²SCAN+rVV10": -1.8, "CCSD(T) on a cluster": -4.5, "HSE06-D3(BJ)": -3.2, "rev-vdW-DF2": -0.5, "RPBE": -0.5, "ωB97M-V": -4.9}, "spread_in_decades": 4.4}, {"celsius": 600, "log10_per_second": {"r²SCAN+rVV10": 4.2, "CCSD(T) on a cluster": 2.7, "HSE06-D3(BJ)": 3.4, "rev-vdW-DF2": 5.0, "RPBE": 5.0, "ωB97M-V": 2.4}, "spread_in_decades": 2.6}]}]}, "states": {"about": "All of these are r²SCAN+rVV10's, unless a key names another method. An atom's number is its place in the cell, and a bonded neighbour is any atom within about 1.3 times the sum of the covalent radii, which at a saddle can be a mere contact. Energies count from the surface before the step, with any arriving gas far away. An imaginary wavenumber is from DFT's curvature along a direction that the optimiser's model gave, so its size is a lower limit. Stiff vibrations are the harmonic ones above 1300 cm⁻¹, of the atoms around the reacting bonds alone. Bader's charges are left out where their basins were doubtful, and on a slab with covalent bonds between like atoms, where their signs can mislead. Löwdin's are on another scale, and are too positive by the electrons that their orbitals miss, as their mean shows. A slab's gap and edges are those of the whole thin slab at its k-points, surface states and underside included, so they aren't the material's own. Those points omit Γ, so they can overstate even the slab's gap, and serve only to compare states. Where a molecule has no bound empty level, its LUMO is a state of its box. The dipole is the whole cell's, and is positive where its positive end is on top.", "in_order": [{"state": "the surface before the step", "is": "a minimum", "lengths_Å": {"Si49–Si52": 2.42}, "bonded_neighbours_Å": {"Si49": "Cl73 2.06, Si48 2.36, Si41 2.36, Si52 2.42", "Si52": "Cl76 2.06, Si43 2.36, Si44 2.36, Si49 2.42"}, "loewdin_charges_e": {"Si49": 0.37, "Si52": 0.37, "mean of all atoms": 0.04}, "gap_eV": {"r²SCAN+rVV10": 1.5, "HSE06-D3(BJ)": 1.95}, "band_edges_from_the_vacuum_eV": {"r²SCAN+rVV10": {"highest_filled": -6.22, "lowest_empty": -4.71}, "HSE06-D3(BJ)": {"highest_filled": -6.55, "lowest_empty": -4.6}}, "dipole_e_Å": -0.66}, {"state": "the arriving gas", "is": "a molecule of HCl", "lengths_Å": {"Cl81–H82": 1.28}, "stiff_vibrations_per_cm": [2972], "bonded_neighbours_Å": {"Cl81": "H82 1.28", "H82": "Cl81 1.28"}, "loewdin_charges_e": {"Cl81": -0.19, "H82": 0.28, "mean of all atoms": 0.05}, "homo_lumo_gap_eV": {"r²SCAN+rVV10": 7.77, "HSE06-D3(BJ)": 8.29}}, {"state": "the path's start", "is": "a minimum", "energy_eV": -0.15, "lengths_Å": {"Si49–Cl81": 5.24, "Si52–H82": 4.03, "Cl81–H82": 1.28, "Si49–Si52": 2.42}, "stiff_vibrations_per_cm": [2910], "bonded_neighbours_Å": {"Si49": "Cl73 2.06, Si41 2.35, Si48 2.35, Si52 2.42", "Si52": "Cl76 2.06, Si43 2.35, Si44 2.35, Si49 2.42", "Cl81": "H82 1.28", "H82": "Cl81 1.28"}, "loewdin_charges_e": {"Si49": 0.37, "Si52": 0.37, "Cl81": -0.2, "H82": 0.26, "mean of all atoms": 0.04}, "gap_eV": {"r²SCAN+rVV10": 1.5, "HSE06-D3(BJ)": 1.95}, "dipole_e_Å": -0.86}, {"state": "the saddle", "is": "a saddle", "energy_eV": 1.51, "lengths_Å": {"Si49–Cl81": 3.12, "Si52–H82": 1.75, "Cl81–H82": 1.81, "Si49–Si52": 2.93}, "angles_deg": {"H82–Cl81–Si49": 28, "Si52–Si49–Cl81": 62, "Cl81–H82–Si52": 122, "Si49–Si52–H82": 33}, "imaginary_wavenumber_per_cm": 701, "stiff_vibrations_per_cm": [1365], "bonded_neighbours_Å": {"Si49": "H82 1.75, Cl73 2.04, Si48 2.34, Si41 2.35", "Si52": "H82 1.75, Cl76 2.04, Si43 2.34, Si44 2.35", "Cl81": "none", "H82": "Si49 1.75, Si52 1.75"}, "loewdin_charges_e": {"Si49": 0.52, "Si52": 0.52, "Cl81": -0.41, "H82": 0.04, "mean of all atoms": 0.04}, "gap_eV": {"r²SCAN+rVV10": 1.55, "HSE06-D3(BJ)": 2.01}, "dipole_e_Å": -0.8}, {"state": "the path's end", "is": "a minimum", "energy_eV": -0.1, "lengths_Å": {"Si49–Cl81": 2.07, "Si52–H82": 1.5, "Cl81–H82": 2.52, "Si49–Si52": 3.49}, "stiff_vibrations_per_cm": [2038], "bonded_neighbours_Å": {"Si49": "Cl81 2.07, Cl73 2.08, Si48 2.37, Si41 2.37", "Si52": "H82 1.50, Cl76 2.04, Si44 2.32, Si43 2.32", "Cl81": "Si49 2.07", "H82": "Si52 1.50"}, "loewdin_charges_e": {"Si49": 0.64, "Si52": 0.53, "Cl81": -0.2, "H82": -0.14, "mean of all atoms": 0.04}, "gap_eV": {"r²SCAN+rVV10": 1.52, "HSE06-D3(BJ)": 1.98}, "dipole_e_Å": -0.65}]}, "structures": {"about": "Positions in Å of the reacting groups and the atoms that hold them, with the vacuum along +z. The minima and saddles are r²SCAN+rVV10's. The slab is periodic in its plane, so two bonded atoms may be printed a cell apart.", "the path's start": "Si41 4.14 6.73 13.72; Si43 4.01 1.42 13.72; Si44 6.73 4.15 13.72; Si48 1.42 4.01 13.72; Si49 3.22 4.93 14.93; Si52 4.93 3.22 14.93; Cl73 2.74 5.42 16.87; Cl76 5.42 2.74 16.87; Cl81 5.40 5.40 19.67; H82 4.92 4.95 18.57", "the saddle": "Si41 4.17 6.76 13.79; Si43 3.96 1.39 13.67; Si44 6.76 4.17 13.79; Si48 1.39 3.96 13.67; Si49 3.00 5.08 14.94; Si52 5.08 3.00 14.94; Cl73 2.05 5.65 16.65; Cl76 5.65 2.05 16.65; Cl81 5.38 5.38 16.94; H82 4.42 4.42 15.72", "the path's end": "Si41 4.15 6.72 13.77; Si43 4.01 1.32 13.67; Si44 6.84 4.14 13.67; Si48 1.43 4.01 13.77; Si49 2.77 5.38 15.16; Si52 5.23 2.93 14.83; Cl73 1.38 6.79 15.81; Cl76 5.68 2.48 16.77; Cl81 3.34 4.79 17.06; H82 4.17 3.99 14.82"}, "notes_on_the_results": {"doubts": ["Another proposed path, which might be lower, came to nothing in DFT. It reacted in another way first."]}, "run_times": ["search for the step's paths with the learned potential PET-MAD and D3(BJ) (82 atoms): 371 s on 16 vCPUs (Intel Xeon).", "starts for a second search with the learned potential PET-MAD and D3(BJ) (82 atoms): 193 s on 8 vCPUs (Intel Xeon).", "searches for saddles and their ends with a learned potential, and not DFT (82 atoms): 49 s on one shared H100.", "single points on a second search's paths with the learned potential PET-MAD and D3(BJ) (82 atoms): 43 s on 4 vCPUs (AMD EPYC).", "r²SCAN+rVV10 relaxation, with the learned potential PET-MAD choosing the steps, 4 runs (80 to 82 atoms): 25 to 56 s each on 16 vCPUs (AMD EPYC, AMD EPYC 9755).", "r²SCAN+rVV10 single point, with a search for lower electronic states, 7 runs (80 to 82 atoms): 42 to 112 s each on 16 vCPUs (AMD EPYC, AMD EPYC 9755).", "r²SCAN+rVV10 relaxation of a molecule in the DFT code, with the learned potential PET-MAD choosing the steps (2 atoms): 11 s on 8 vCPUs (AMD EPYC).", "r²SCAN+rVV10 single point of a molecule in the DFT code, with a search for lower electronic states (2 atoms): 14 s on 8 vCPUs (AMD EPYC).", "r²SCAN+rVV10 search for saddles and their ends in the DFT code, with the learned potential PET-MAD choosing the steps (82 atoms): 1,182 s on 16 vCPUs (AMD EPYC).", "rev-vdW-DF2 single point, with a search for lower electronic states, 2 runs (80 to 82 atoms): 40 to 67 s each on 16 vCPUs (AMD EPYC, AMD EPYC 9755).", "RPBE single point, with a search for lower electronic states, 2 runs (80 to 82 atoms): 25 to 51 s each on 16 vCPUs (AMD EPYC, Intel Xeon 6975P-C).", "HSE06-D3(BJ) single point, with a search for lower electronic states, 2 runs (80 to 82 atoms): 15 to 20 s each on one H100.", "ωB97M-V single point, with a search for lower electronic states (82 atoms): 34 s on one H100.", "rev-vdW-DF2 single point of a molecule in the DFT code, with a search for lower electronic states (2 atoms): 8 s on 8 vCPUs (AMD EPYC).", "RPBE single point of a molecule in the DFT code, with a search for lower electronic states (2 atoms): 5 s on 8 vCPUs (AMD EPYC).", "HSE06-D3(BJ) single point of a molecule in the DFT code, with a search for lower electronic states (2 atoms): 11 s on 8 vCPUs (AMD EPYC).", "ωB97M-V single point of a molecule in the DFT code, with a search for lower electronic states (2 atoms): 29 s on 8 vCPUs (AMD EPYC).", "ωB97M-V single point, with a search for lower electronic states (80 atoms): 41 s on one H200.", "rev-vdW-DF2 single points on 3 structures in the DFT code, with a search for lower electronic states (82 atoms): 98 s on 16 vCPUs (AMD EPYC).", "RPBE single points on 3 structures in the DFT code, with a search for lower electronic states (82 atoms): 73 s on 16 vCPUs (AMD EPYC).", "HSE06-D3(BJ) single points on 3 structures in the DFT code, with a search for lower electronic states (82 atoms): 55 s on one H200.", "ωB97M-V single points on 3 structures in the DFT code, with a search for lower electronic states (82 atoms): 99 s on one H200.", "r²SCAN+rVV10 force constants by finite differences in the DFT code, 4 runs (80 to 82 atoms): 317 to 353 s each on 16 vCPUs (AMD EPYC).", "r²SCAN+rVV10 force constants by finite differences in the DFT code (2 atoms): 21 s on 8 vCPUs (AMD EPYC).", "single points of a molecule or a capped cluster in HSE06-D3(BJ), ωB97M-V, r²SCAN+rVV10, in a triple-zeta basis, in the DFT code, 6 runs (2 to 25 atoms): 4 to 64 s each on 8 vCPUs (AMD EPYC, AMD EPYC 9755).", "CCSD(T) of a molecule or a capped cluster in a triple-zeta basis, with MP2 in a quadruple-zeta one, in the DFT code, 5 runs (23 to 25 atoms): 104 to 274 s each on 32 vCPUs (AMD EPYC, AMD EPYC 9755, Intel Xeon).", "CCSD(T) of a molecule or a capped cluster in a triple-zeta basis, with MP2 in a quadruple-zeta one, in the DFT code (2 atoms): 4 s on 8 vCPUs (AMD EPYC)."]}